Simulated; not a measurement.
{"formula": "MgTi2O5", "space_group": "Cmcm", "property": "barrier to an ion's migration", "of": {"ion": "Mg", "charge": 2, "mechanism": "interstitial", "path": "the easiest"}, "method": {"name": "HSE06 in a supercell, on paths from nudged elastic bands in the learned potential PET-MAD", "program": "The DFT code, with UPET 0.3.1 and ASE 3.30 for the paths", "known_error": "In our tests on 21 barriers of charged defects in insulators, nearly all of them vacancies, HSE06 missed the measured one by 0.16 eV on average and was too low in 17, where r²SCAN missed by 0.13 eV."}, "notes": ["The barrier is the least energy, above the lowest form of one isolated interstitial, at which the hops that were found join into an endless path. The energy to make the interstitial, its binding to other defects, and zero-point motion are left out.", "The supercell has 80 atoms and repeats every 9.7 Å, with the crystal's lattice held. The interstitial is made by adding Mg²⁺, against a uniform background charge, so no polaron goes with it. The lattice is r²SCAN's, and HSE06's own could give another barrier. The potential has no notion of charge, so its own energies may be those of another charge.", "The potential's own values, the hops' lengths and the size corrections come from structures that the learned potential PET-MAD relaxed and DFT didn't. The potential was trained on r²SCAN, and has no notion of charge.", "Each energy has its own size correction, for the strain between the defect and its periodic copies, which the potential finds in a cell of 320 atoms.", "HSE06 samples the supercell's whole zone with one special k-point.", "Fixed settings of the search for hops, unless a run says otherwise: BFGS relaxes the defect's forms to 0.015 eV/Å or for 150 steps, whichever comes first. A band starts with 5 to 9 images between its ends, and has springs of 1 eV/Å² and the improved tangent. FIRE moves it to 0.3 eV/Å or for 25 steps, and then, with its top image climbing and looser limits for the others, to 0.04 eV/Å or for 80 steps. A band that passes a resting place is split there. A top image that hasn't settled is then moved on its own, by BFGS. A hop is given up if its ends relax to other places, if over 0.12 eV/Å is left on its top image, or if an atom jumps over 2.2 Å between images. In a larger cell BFGS relaxes each form and saddle to 0.01 eV/Å or for 110 steps, with a saddle kept from moving along its band. Any band still running 120 minutes into the search is stopped, and so is any relaxation at 180 minutes.", "Fixed settings of DFT's correction of a hop: it takes up to 10 quasi-Newton steps, which start from the potential's force constants and move no atom over 0.2 Å. They end once the next is predicted to change the energy by under 0.02 eV, or 0.06 after the last that is allowed, and that change is added. A saddle whose first forces reach 0.15 eV/Å (rms) is also tested by a step off it, if any step is left. HSE06 takes its own such steps after the semilocal functional's, from that one's geometry and force constants wherever it has settled the cell.", "The remaining notes are on the crystal's structure and ground state.", "In a wide-gap oxide of Ti, V, Nb, Ta, Mo or W, the gap in r²SCAN is typically 0 to 15% below the measured edge of absorption, by our tests."], "caution": "Some of these results are doubtful; see the notes after them.", "values": {"barrier_eV": 0.94, "path_crosses_the_crystal": "along a", "hops_calculated_in_DFT": [{"between": "form A and form C", "length_Å": 1.96, "direction": "in the ab plane", "saddle_above_the_lowest_form_eV": 0.94}, {"between": "form B and form B", "length_Å": 3.1, "direction": "in the bc plane", "saddle_above_the_lowest_form_eV": 0.99}], "neighbours_of_the_ion_that_moves_farthest": {"at_the_limiting_saddle": "3 O at 1.89 to 1.93 Å and 2 Mg at 2.80 to 2.97 Å", "nearest_other_atom_there": "O at 2.88 Å", "nearest_O_there_had_they_not_moved": "1.83 Å", "nearest_O_when_it_is_on_its_lattice_site": "6 at 2.00 to 2.20 Å"}, "size_correction_in_the_barrier_eV": 0.03, "by_the_learned_potential_alone": {"barrier_eV": 0.97, "energies_along_the_limiting_hop_without_size_correction_eV": [0.0, 0.15, 0.55, 0.85, 0.94, 0.78, 0.65], "limiting_hop_bows_by_Å": 0.0}}, "structure": {"cell": {"a": 3.728, "b": 9.724, "c": 10.015}, "sites": [["Mg", "4c", 0, 0.196, 0.25], ["Ti", "8f", 0, 0.1328, 0.5672], ["O", "4c", 0, 0.7833, 0.25], ["O", "8f", 0, 0.0465, 0.113], ["O", "8f", 0, 0.3137, 0.0623]], "relaxed_in": "r²SCAN", "starting_structure": "a calculated one from the Materials Project"}, "ground_state": {"method": "r²SCAN", "program": "dft", "energy_above_hull_meV_per_atom": 0, "magnetic_order": "none"}, "notes_on_the_results": {"notes": ["As the potential relaxes it, without DFT, the interstitial can rest in several forms. Form A is at (0.50, 0.03, 0.25), with 5 O at 2.08 to 2.18 Å, 4 more O at 2.82 to 3.04 Å and 4 Ti at 3.12 Å. Form B, which is 0.41 eV higher, is at (0.50, 0.05, 0.15), with 5 O at 1.96 to 2.15 Å and 5 Ti at 2.82 to 3.09 Å. Form C, which is 0.71 eV higher, is a pair of Mg atoms 3.07 Å apart, in place of one on a site of Mg.", "For comparison, r²SCAN by the DFT code puts the limiting saddle 0.96 eV above the same form of the interstitial, with the same correction for the cell's size, where HSE06 has 0.94.", "On the interstitial as r²SCAN had relaxed it, HSE06 found forces of 0.19 eV/Å (rms), and took 1 step, which moved atoms by up to 0.01 Å. On the saddle as r²SCAN had relaxed it, HSE06 found forces of 0.19 eV/Å (rms), and took 1 step, which moved atoms by up to 0.03 Å.", "In the supercell the potential has 0.94 eV for the saddle that limits its own easiest path, and on the same structures, with no atom moved, a second potential, PET-OMat, has 0.91 eV.", "The search follows a limited number of forms and hops, and can miss a lower path. Of 40 candidate hops, 25 were followed to a saddle, and 21 of those proved to be several hops in a row."]}, "run_times": {"this_property": ["HSE06 single point, 9 runs: from 20 s (16 atoms, 24 k-points) to 3.1 min (81 atoms, 1 k-point, charged cell) on 16 vCPUs (AMD EPYC), summing to 21 min.", "r²SCAN single point, 7 runs: from 6 s (16 atoms, 24 k-points) to 38 s (81 atoms, 1 k-point, charged cell) on 4 vCPUs (AMD EPYC), summing to 3.6 min.", "The learned potential PET-MAD, relaxations and nudged elastic bands for an interstitial's hops (81 atoms, at least 25 paths, minima and saddles relaxed again with 321 atoms): 81 min on 16 vCPUs (AMD EPYC).", "The learned potential PET-MAD, finite-difference Hessian to precondition DFT's steps, 3 runs (81 atoms): 54 to 63 s each on 4 vCPUs (Intel Xeon), summing to 3.0 min.", "Together these used 28 vCPU-hours."]}}